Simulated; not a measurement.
{"formula": "SrPtSb", "space_group": "I4_1md", "property": "plasma frequency and Fermi velocity", "method": {"name": "r²SCAN+rVV10", "program": "The DFT code and BoltzTraP2 26.3.1", "known_error": "In our tests on 28 metals, its plasma frequencies missed the measured ones by 13% in the median and were mostly too high, most of all in the magnets Fe and FeSn, at 1.7 and 2.6 times the measured."}, "notes": ["BoltzTraP2 interpolated the bands from 335 irreducible k-points. The sums over the Fermi surface are at 300 K, without spin–orbit coupling. The plasma frequency is Drude's, unscreened. All electrons are taken to have one mean free path λ, which isn't calculated. Correlations that make electrons heavier are left out."], "structure": {"cell": {"a": 4.476, "c": 15.806}, "sites": [["Sr", "4a", 0, 0, 0], ["Pt", "4a", 0, 0, 0.4184], ["Sb", "4a", 0, 0, 0.5832]], "relaxed_in": "r²SCAN+rVV10", "starting_structure": "a calculated one from the Alexandria database"}, "values": {"plasma_frequency_eV": 3.66, "rms_fermi_velocity_1e5_m_per_s": 6.25, "resistivity_times_mean_free_path_1e-16_ohm_m2": 23.2, "lowest_plasma_frequency_eV": 3.37, "highest_plasma_frequency_eV": 3.8, "resistivity_times_mean_free_path_along_best_axis_1e-16_ohm_m2": 20.8, "resistivity_times_mean_free_path_along_worst_axis_1e-16_ohm_m2": 30.2}, "ground_state": {"method": "r²SCAN+rVV10", "program": "dft", "energy_above_hull_meV_per_atom": 0, "magnetic_order": "none"}, "notes_on_the_results": {"notes": ["The plasma frequency is 3.80 eV in the ab plane and 3.37 along c, with a root mean square of 3.66. On their own k-mesh, these sums have 0.35 states per eV and atom at the Fermi level.", "The resistivity times λ is 20.8 × 10⁻¹⁶ Ω m² in the ab plane and 30.2 along c, with a harmonic mean of 23.2."]}, "run_times": {"this_property": ["r²SCAN+rVV10 single point with band energies (6 atoms, 400 k-points, bands at 60 k-points): 16 s on 4 vCPUs (AMD EPYC).", "r²SCAN+rVV10 single point with band energies, 4 runs (6 atoms, 400 k-points): from 12 s (bands at 161 k-points) to 20 s (bands at 320 k-points) on 16 vCPUs (AMD EPYC), summing to 64 s.", "BoltzTraP2, band interpolation and Boltzmann transport, 3 runs (6 atoms, 3 bands): from 6 s (60 irreducible k-points) to 6 s (335 irreducible k-points) on 4 vCPUs (AMD EPYC), summing to 18 s.", "Together these used 19 vCPU-minutes."]}}